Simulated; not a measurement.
{"molecule": "GaFCl2", "what": "The cross section and rate for the ionisation of dichlorofluorogallium by electrons, with its polarisability, in the gas", "formula": "Cl2FGa", "about": "Each species is calculated as one molecule in vacuum, in its lowest form found. Molecules are chosen to fill series, and some have never been made.", "series": ["The ions of MFCl2, in the gas", "The ions of GaCl2X, in the gas", "The ions of GaFX2, in the gas", "The ions of GaF₃₋ₙClₙ, in the gas", "The ions of GaFClₙ, in the gas"], "method": {"structure": "The lowest form found of the neutral, a singlet, from starts that the learned potential OrbMol-v2 proposed. It was relaxed in ωB97X-D3(BJ), in PySCF.", "cross_section": "The binary-encounter-Bethe (BEB) model of Kim and Rudd (Phys. Rev. A 50, 3954), a formula with no fitted constant, on the binding and kinetic energies of Hartree–Fock orbitals from PySCF 2.15.1. Those are in def2-TZVP. The level with the largest share (95%) of the orbital that ωB97X-D3(BJ)'s ion lacks is moved to ωB97M-V's vertical ionisation energy, as is any that lies above that, and the others keep Hartree–Fock's energies, which are often too deep. The rates depend strongly on those levels, so they're rougher than the peak. It's the total over all the ions that a collision gives, but leaves out excitation followed by autoionisation. Orbitals of like energies are listed together. Atoms beyond Ne have that basis uncontracted, and SBKJC core potentials, after Huo and Kim (Chem. Phys. Lett. 319, 576). Ionisation from those cores is left out.", "on_G₀W₀'s_levels": "The same sum, on ωB97X-D3(BJ)'s orbitals in that basis, with their binding energies from PySCF's G₀W₀ (density-fitted, by analytic continuation), and with no level moved. Each estimates a band of the photoelectron spectrum, without spin–orbit coupling, though beyond about 20 eV a real band often breaks up into satellites. Levels that DFT puts deeper than 40 eV only keep DFT's energies, and are marked so. A level's make-up is Löwdin's, in the free atoms' orbitals.", "dipole_and_polarisability": "ωB97M-V without its VV10 term, in PySCF, with all electrons in x2c-TZVPPall and diffuse functions. The polarisability is the electronic part alone, from the dipole in small static fields."}, "checks_against_measurements": ["On 13 measured peak cross sections of main-group molecules (etchants, CO2 and halides of Si, Ga, Ge and Sn), BEB on Hartree–Fock's levels is off by a mean of 1.54 Å² (20.6%), and it misses the limits that were set beforehand (20% in values, 50% in their differences, and 85% of those with the right sign). Its mean signed error is -9.8%, and its largest is 3.71 Å². Its differences between related molecules are 38% off, and 10 of the 11 that are clearly not zero have the right sign. On those 13, BEB on G₀W₀'s levels is off by 22.7%, and misses the limits too. On 7 more (alcohols, oxides of nitrogen and C2H2), which are too few to judge, the two are off by 12.5% and 20.6%, or 16.1% and 19.5% with a rough value for SiMe4.", "The rates, and the cross sections away from the peak, aren't checked.", "On 240 measured photoelectron bands up to 20 eV, of 50 small closed-shell molecules with no metal (matched in order), G₀W₀ is off by a mean of 0.24 eV (1.6%) and at most 1.0 eV, which passes the limit of 3% that was set beforehand. On 58 measured first bands of closed shells, many with heavy atoms, G₀W₀ is off by a mean of 0.15 eV (1.3%) and at most 0.5 eV, which passes the limit of 3% that was set beforehand. Radicals' aren't checked.", "On 16 measured polarisabilities (of hydrides, halides, three metallocenes and OsO4), ωB97M-V is off by a mean of 0.31 Å³ (3.6%), which passes the limit of 6% that was set beforehand, as do its trends. It had no case like this one, so this counts as unchecked."], "vertical_ionisation_energy_eV": {"ωB97M-V": 12.34, "PBE0-D3(BJ)": 11.96, "r²SCAN-D4": 11.73, "B2GP-PLYP-D3(BJ)": 12.24, "CCSD(T)": 12.41}, "Hartree–Fock_orbitals_[binding_eV,kinetic_eV,electrons]": [[13.1, 25.6, 2, "moved to the ionisation energy"], [13.3, 24.8, 2], [13.5, 28.2, 2], [13.7, 23.5, 2], [14.4, 33.0, 2], [16.0, 38.8, 2], [17.2, 80.8, 4], [18.8, 66.2, 2], [29.9, 31.6, 4], [34.6, 343.6, 10], [42.3, 108.8, 2], [125.7, 166.6, 6], [181.7, 88.5, 2], [714.8, 1013.4, 2]], "BEB_cross_section_Å²": {"15 eV": 0.593, "20 eV": 2.56, "30 eV": 5.49, "50 eV": 8.13, "70 eV": 8.89, "100 eV": 8.9, "200 eV": 7.44, "500 eV": 4.66, "1000 eV": 2.93}, "its_peak": {"eV": 84, "Å²": 8.99}, "BEB_rate_coefficient_for_Maxwellian_electrons_m³_per_s": {"kT = 2 eV": {"value": 8e-17, "with_the_methods'_highest_and_lowest_ionisation_energies": [7.9e-17, 9.3e-17]}, "kT = 3 eV": {"value": 9.8e-16, "with_the_methods'_highest_and_lowest_ionisation_energies": [9.7e-16, 1.1e-15]}, "kT = 5 eV": {"value": 8.5e-15, "with_the_methods'_highest_and_lowest_ionisation_energies": [8.4e-15, 9e-15]}, "kT = 10 eV": {"value": 5.3e-14, "with_the_methods'_highest_and_lowest_ionisation_energies": [5.3e-14, 5.5e-14]}}, "on_G₀W₀'s_levels": {"G₀W₀_levels_[binding_eV,kinetic_eV,electrons,make-up]": [[12.6, 26.3, 4, "99% Cl 3p"], [12.8, 32.9, 2, "90% Cl 3p"], [13.1, 27.6, 2, "86% Cl 3p"], [13.7, 51.9, 2, "65% Cl 3p, 29% F 2p"], [15.0, 54.7, 2, "45% Cl 3p, 42% F 2p"], [15.1, 80.0, 2, "90% F 2p"], [15.2, 64.0, 2, "67% F 2p, 24% Cl 3p"], [17.2, 50.7, 2, "40% F 2p, 28% Cl 3p"], [25.4, 94.2, 2, "67% Cl 3s, 21% Ga 3d"], [25.9, 109.5, 2, "62% Cl 3s, 25% Ga 3d"], [28.7, 267.4, 4, "77% Ga 3d"], [28.7, 349.0, 6, "98% Ga 3d"], [36.3, 108.7, 2, "87% F 2s"], [107.5, 165.5, 6, "100% Ga 3p", "DFT's"], [158.4, 87.8, 2, "100% Ga 3s", "DFT's"], [673.3, 1012.9, 2, "100% F 1s", "DFT's"]], "BEB_cross_section_Å²": {"15 eV": 0.777, "20 eV": 3.0, "30 eV": 6.09, "50 eV": 8.86, "70 eV": 9.65, "100 eV": 9.67, "200 eV": 8.15, "500 eV": 5.15, "1000 eV": 3.26}, "its_peak": {"eV": 84, "Å²": 9.75}, "BEB_rate_coefficient_for_Maxwellian_electrons_m³_per_s": {"kT = 2 eV": 1e-16, "kT = 3 eV": 1.2e-15, "kT = 5 eV": 9.9e-15, "kT = 10 eV": 5.9e-14}, "agreement": "Its first level, at 12.48 eV, is 1% above ωB97M-V's vertical ionisation energy without its spin–orbit shift. Its peak is 9% above that on Hartree–Fock's levels, and its rate at kT = 3 eV is 22% above theirs."}, "in_ωB97M-V": {"dipole_moment_D": 0.92, "mean_polarisability_Å³": 7.93}, "atoms_in_ωB97X-D3(BJ)_Å": "Ga 0.000 0.000 0.000; F 0.360 1.027 -1.354; Cl 1.489 -0.308 1.449; Cl -1.906 -0.876 0.111", "run_times": ["ωB97X-D3(BJ) relaxations of a neutral species, with its vibrations, and its single points in four functionals and with spin–orbit coupling, and its ions at that structure, its Hartree–Fock orbitals and its dipole in small fields, in PySCF (4 atoms): 262 s on 4 vCPUs (AMD EPYC).", "ωB97X-D3(BJ) single points of a neutral and its cation, with the neutral's Hartree–Fock orbitals and G0W0 levels, in PySCF (4 atoms): 46 s on 4 vCPUs (AMD EPYC)."]}